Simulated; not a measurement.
{"formula": "C26H36Br2N4O6", "space_group": "P-1", "property": "orbital make-up of the electronic states", "method": {"name": "r²SCAN+rVV10, with Löwdin's projections of the states", "program": "our DFT code", "known_error": "In our tests on 61 crystals, our DFT code and VASP agreed within 0.05 eV on a centre and 1 point on a share nine times in ten, but another choice of orbitals often changes a share by 10 to 60% of itself, and typically moves a centre by 0.1 eV, or by 0.3 for an early metal's d and 0.7 for a metal's p."}, "notes": ["Our DFT code projects the states on free atoms' orbitals, made orthogonal by Löwdin's method, and our own script averages over energy, so counts and shares are approximate.", "A shell's centre is the mean energy of the middle 80% of its filled states, over all its element's atoms, and its marks are the means around their 10% and 90% points. Its count includes its share of the bonds, so a formally empty shell has one too.", "Energies are from the valence-band top, and states are counted down to −12 eV. A shell may have gaps between its marks, so its centre is a mean and needn't be a level. Weight in a distant band can pull a mark far out, and the centre too.", "The shares of the highest filled and the lowest empty state are means over any states that are degenerate with them. Those within 0.3 eV can differ, since a flatter band nearby can outweigh that state.", "The rest of the states lies in shells that aren't named, such as most elements' outer s, or in no orbital, as between the atoms.", "These states are calculated without spin–orbit coupling, which would split Br 4p.", "The remaining notes are on the crystal's structure and ground state.", "In a crystal of molecules, the gap in r²SCAN+rVV10 was typically 35 to 45% narrower than by G₀W₀ in our tests."], "caution": "Some of these results are doubtful; see the notes after them.", "values": {"filled_shells": {"C 2p": {"electrons_per_atom": 2.8, "centre_eV": -4.76, "lower_mark_eV": -9.2, "upper_mark_eV": -1.7}, "H 1s": {"electrons_per_atom": 0.7, "centre_eV": -5.11, "lower_mark_eV": -9.9, "upper_mark_eV": -2.1}, "O 2p": {"electrons_per_atom": 4.7, "centre_eV": -3.64, "lower_mark_eV": -7.8, "upper_mark_eV": -0.7}, "N 2p": {"electrons_per_atom": 3.7, "centre_eV": -4.88, "lower_mark_eV": -10.1, "upper_mark_eV": -0.8}, "Br 4p": {"electrons_per_atom": 5.0, "centre_eV": -2.41, "lower_mark_eV": -5.6, "upper_mark_eV": -1.0}}, "shares_within_0.3_eV_of_the_valence_band_top_percent": {"C 2p": 46, "N 2p": 26, "Br 4p": 16, "O 2p": 10, "H 1s": 1, "the rest": 1}, "shares_within_0.3_eV_of_the_conduction_band_bottom_percent": {"C 2p": 67, "N 2p": 24, "O 2p": 2, "H 1s": 1, "Br 4p": 1, "the rest": 6}, "shares_of_the_highest_filled_state_percent": {"C 2p": 52, "N 2p": 22, "Br 4p": 16, "O 2p": 9, "the rest": 1}, "shares_of_the_lowest_empty_state_percent": {"C 2p": 66, "N 2p": 24, "O 2p": 2, "H 1s": 1, "Br 4p": 1, "the rest": 6}}, "structure": {"cell": {"a": 5.118, "b": 11.422, "c": 12.173, "alpha": 70.33, "beta": 82.39, "gamma": 88.24}, "sites": [["C", "2i", 0.0338, 0.3331, 0.4888], ["C", "2i", 0.0486, 0.0496, 0.8236], ["C", "2i", 0.0895, 0.7691, 0.1291], ["C", "2i", 0.112, 0.4641, 0.4793], ["C", "2i", 0.1236, 0.2818, 0.1295], ["C", "2i", 0.137, 0.8912, 0.1185], ["C", "2i", 0.1408, 0.2898, 0.804], ["C", "2i", 0.178, 0.155, 0.1181], ["C", "2i", 0.1941, 0.1384, 0.4443], ["C", "2i", 0.2616, 0.2686, 0.4401], ["C", "2i", 0.3141, 0.226, 0.7482], ["C", "2i", 0.3705, 0.3612, 0.1036], ["C", "2i", 0.4054, 0.0867, 0.3767], ["H", "2i", 0.0161, 0.6727, 0.9324], ["H", "2i", 0.0343, 0.7216, 0.4191], ["H", "2i", 0.0087, 0.1366, 0.4091], ["H", "2i", 0.018, 0.2707, 0.2167], ["H", "2i", 0.1337, 0.6625, 0.56], ["H", "2i", 0.1772, 0.8993, 0.7797], ["H", "2i", 0.1599, 0.0738, 0.5348], ["H", "2i", 0.1882, 0.5156, 0.3873], ["H", "2i", 0.2317, 0.7226, 0.0845], ["H", "2i", 0.2764, 0.4594, 0.5301], ["H", "2i", 0.3127, 0.9398, 0.0664], ["H", "2i", 0.3266, 0.3258, 0.3488], ["H", "2i", 0.3203, 0.4516, 0.1116], ["H", "2i", 0.4315, 0.2645, 0.4873], ["H", "2i", 0.4658, 0.376, 0.0146], ["H", "2i", 0.5009, 0.9498, 0.322], ["H", "2i", 0.4946, 0.2697, 0.6945], ["H", "2i", 0.5104, 0.317, 0.1648], ["O", "2i", 0.3515, 0.9758, 0.3731], ["O", "2i", 0.3818, 0.1313, 0.0654], ["O", "2i", 0.3886, 0.8565, 0.6725], ["N", "2i", 0.0265, 0.9278, 0.829], ["N", "2i", 0.2682, 0.1087, 0.7572], ["Br", "2i", 0.2243, 0.455, 0.7901]], "relaxed_in": "r²SCAN+rVV10", "starting_structure": "a measured one from the Crystallography Open Database"}, "ground_state": {"method": "r²SCAN+rVV10", "program": "our DFT code", "energy_above_hull_meV_per_atom": 165, "magnetic_order": "none"}, "notes_on_the_results": {"notes": ["What a shell has below the lowest energy that is counted, as in the 2s bands of N, O and F, is left out, so its count can be short. That limit may run through a band here, so the marks and centres of N 2p may depend on it."]}, "run_times": {"this_property": ["Our DFT code, r²SCAN+rVV10 single point with density of states (74 atoms, 45 k-points, 330-point k-mesh for the density of states): 4.7 min on 16 vCPUs (Intel Xeon)."]}}